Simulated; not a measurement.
{"formula": "BiIn2GaS6", "space_group": "C2/c", "property": "relaxed structure and formation energy", "method": {"name": "r²SCAN+rVV10", "program": "dft"}, "notes": ["A learned potential took the relaxation's first steps, and DFT finished it. No distortion of lower symmetry was looked for, except any that an order of spins or orbitals brings, so the crystal may be unstable against one.", "The values with spin–orbit coupling rest on a further run, with no atom moved. All the others leave it out. In our tests on four compounds of Pb, formation energies lay 0.12 eV per atom below measured enthalpies on average without the coupling, and 0.03 below with it.", "The hull is built from a list of measured and predicted phases of these elements, in the same method. Most of those were relaxed by a learned potential and then loosely by DFT, which in a few left the potential's cell as it was.", "Without spin–orbit coupling, which lowers free atoms of Tl, Pb, Bi and Po, the cohesive energy is too high.", "A label such as S1 counts that element's sites, in the structure's order.", "Without spin–orbit coupling, the gap in r²SCAN+rVV10 of a compound of Pb, Bi or Po can be far wider than the real one, as it is in PbTe and Bi₂Te₃.", "With spin–orbit coupling a gap in r²SCAN+rVV10 is usually too narrow, so it needn't be nearer the real one than the gap without."], "structure": {"cell": {"a": 12, "b": 13.015, "c": 6.919, "beta": 112.36}, "sites": [["Bi", "4e", 0, 0.0993, 0.25], ["In", "8f", 0.1201, 0.4141, 0.1547], ["Ga", "4e", 0, 0.8226, 0.25], ["S", "8f", 0.1197, 0.4108, 0.5166], ["S", "8f", 0.1295, 0.2307, 0.0681], ["S", "8f", 0.1307, 0.0661, 0.6771]], "relaxed_in": "r²SCAN+rVV10", "before_relaxation": {"source": "a calculated one from the Alexandria database", "space_group": "C2/c", "cell": {"a": 12.321, "b": 13.287, "c": 7.013, "beta": 112.23}, "sites": [["Bi", "4e", 0, 0.0928, 0.25], ["In", "8f", 0.1125, 0.412, 0.145], ["Ga", "4e", 0, 0.8243, 0.25], ["S", "8f", 0.1218, 0.4161, 0.5112], ["S", "8f", 0.1255, 0.2314, 0.0661], ["S", "8f", 0.1291, 0.0661, 0.6781]]}}, "values": {"formation_energy_eV_per_atom": -0.624, "energy_above_hull_meV_per_atom": 92, "cohesive_energy_eV_per_atom": 3.56, "band_gap_eV": 1.7, "gap_is_direct": false, "least_direct_gap_eV": 1.84, "density_g_per_cm3": 4.66, "volume_Å3_per_atom": 24.99, "magnetic_order": "none", "formation_energy_with_spin_orbit_eV_per_atom": -0.59, "band_gap_with_spin_orbit_eV": 1.44, "least_direct_gap_with_spin_orbit_eV": 1.57, "dimensions_of_bonding": 3, "is_polar": false, "nearest_neighbours_Å": {"Ga–S": 2.27, "In–S": 2.47, "Bi–S": 2.8}, "neighbours": {"Bi": "6 S (2 at 2.80, 2 at 2.82 and 2 at 2.90 Å) [BiS₆ octahedron, angles 79 to 112°]", "In": "5 S at 2.47 to 2.78 Å", "Ga": "4 S (2 at 2.27 and 2 at 2.33 Å) [GaS₄, with angles of 98, 103, 104 and 144°]", "S1": "3 In (1 at 2.47, 1 at 2.51 and 1 at 2.66 Å)", "S2": "1 Ga at 2.27 Å, 1 In at 2.47 Å (Ga–S–In 117°) and 1 Bi at 2.90 Å", "S3": "1 Ga at 2.33 Å, 1 In at 2.78 Å and 2 Bi at 2.80 and 2.82 Å"}, "shortest_distances_of_other_pairs_Å": {"In–In": 3.6, "Bi–Ga": 3.6}, "lowest_mixture_of_other_formulas": [{"formula": "BiInS3", "space_group": "Pnma", "share_of_atoms": 0.5, "formation_energy_eV_per_atom": -0.623, "structure_is_by_analogy": true}, {"formula": "InGaS3", "space_group": "Cmc2_1", "share_of_atoms": 0.5, "formation_energy_eV_per_atom": -0.803, "structure_is_from": "the Materials Project"}], "energy_above_that_mixture_meV_per_atom": 88}, "notes_on_the_results": {"notes": ["Through its 6 S, Bi shares edges with 2 Bi and 3 Ga, and corners with 6 In. Through its 5 S, In shares edges with 2 In, and corners with 3 Bi, 2 In (In–S–In 112°) and 2 Ga. Through its 4 S, Ga shares edges with 3 Bi, and corners with 4 In.", "The formation energy is relative to rhombohedral Bi, fcc In, α-Ga and orthorhombic S₈.", "The crystal lies 92 meV per atom above another structure of this formula, one from the Materials Project in space group P2_1/m. That structure has a formation energy of −0.716 eV per atom and 23.3 Å³ per atom, and is listed with 20 atoms in its primitive cell. On its own mesh of k-points, that structure's gap is 2.3 eV in r²SCAN+rVV10. The Materials Project or the COD lists a sample in that space group.", "No moments survive from a start with parallel spins.", "The band gap is indirect, from a point near k = (1.05, 0, −0.44) to Γ. The least direct gap lies at Γ. Here k is in the reciprocal axes of the conventional cell."], "on_the_method": {"known_error": "On compounds with a large volume per atom in our tests, it missed measured formation enthalpies by 0.06 eV per atom and volumes by 1.7% on average. Its competing phases and elements may have used any of our builds. Put on one zero, their energies agreed within 0.13 meV per atom in nine of ten, but about one magnetic run in fifty ended in another state."}}, "run_times": {"relaxation_and_ground_state": ["The learned potential PET-MAD, first guess at the structure, which DFT may not use (20 atoms): 15 s on 4 vCPUs (AMD EPYC).", "r²SCAN+rVV10 single point, 2 runs (20 atoms): 10 s (72 k-points) and 11 s (24 k-points, spin-polarised) on 16 vCPUs (AMD EPYC).", "r²SCAN+rVV10 single point (20 atoms, 12 k-points): 11 s on 4 vCPUs (AMD EPYC).", "r²SCAN+rVV10 relaxation (20 atoms, 24 k-points, 7 steps): 16 s on 16 vCPUs (AMD EPYC).", "r²SCAN+rVV10 single point with band energies, 3 runs (20 atoms, 24 k-points): from 10 s (bands at 11 k-points) to 17 s (bands at 68 k-points) on 16 vCPUs (AMD EPYC), summing to 40 s.", "r²SCAN+rVV10+SOC single point with band energies, 2 runs (20 atoms, 12 k-points): 18 s (bands at 13 k-points) and 18 s (with a search for the band edges over many further k-points) on 16 vCPUs (AMD EPYC).", "Together these used 32 vCPU-minutes."]}}